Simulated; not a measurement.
{"property": "binding of a point defect to a dislocation", "host": "C", "host_structure": "diamond-cubic", "dislocation": "perfect 60° dislocation", "burgers_vector": "1/2⟨110⟩, 2.52 Å long", "line": "⟨110⟩", "glide_plane": "{111}", "form": "glide set, with a 5/7 ring and its core atoms paired along the line (rings as seen along the line)", "defect": "Ti in place of C", "series": ["Substitutes for C, and its vacancy, at the perfect 60° dislocation (glide set) in diamond, by defect", "Ti in place of C at the dislocations of diamond, by dislocation", "Substitutional Ti at the perfect 60° dislocation (glide set) in diamond-cubic elements, by host"], "definition": "The defect's energy in the perfect crystal less that at its best place found at the core, each over the same cell without it, so that a positive value means attraction. The defect is defined by the atoms added and removed, and may take any shape. The main value has the Fermi level at the middle of each method's own gap, and on each side the charge that HSE06 makes stable there, among those found. The cores' own bands keep their filling.", "cell": "A periodic cell of 576 atoms, 10.1 Å long along the line, has two straight dislocations of opposite sign. Each lies 12 Å from the nearest other, and the cell was strained to cancel its mean stress, except along the line. They were begun undissociated, and the cell is too small for widely split partials. One dislocation takes the defect.", "method": "Plane-wave PAW DFT in our DFT code, at 0 K, with no vibrations or spin–orbit coupling. Every run has a cutoff of 330 eV (the middle of its fade, and below the program's default for many elements) and Gaussian smearing of 0.01 eV. r²SCAN relaxed the structures, at its own lattice. The values in HSE06 and a dielectric-dependent r²SCAN hybrid (17.3% exact exchange, which is 1/ε∞ in r²SCAN) are single points on those. Each supercell's energy follows our DFT code's search for lower electronic states, magnetic ones included. The reference is a perfect supercell of 576 atoms with the same length along the line. Forces are under 0.02 eV/Å, at the k-point (¼, ¼, ¼). Charged cells have Kumagai and Oba's correction, with r²SCAN's static permittivity (a mean of 5.8), and the two cells are aligned by the potential at the atoms farthest from the cores. A charge counts only where our own test finds its carriers bound to the defect, and not spread through the cell or along a core. A carrier that only a hybrid's own relaxation would trap is missed.", "search": "At the core the learned potential PET-MAD made 79 relaxations, from unlike sites and from random leaps. At each charge of the main search another learned potential relaxed 59 starts. DFT relaxed 12 structures: the lowest of those and some sites picked for their strain or bonding, and at other charges its own lowest. The perfect crystal was searched likewise, with 7 in DFT.", "known_errors": "This kind of calculation missed its small check against measurements. In Si, r²SCAN binds neutral O 44% and neutral B 90% more strongly than measured, and neutral Au 53% more weakly, though measurements average over sites. A weaker check of sites, mostly against images of nitride alloys, passed with 9 of 10: in eight cases in GaN, AlN and diamond (four from one experiment) r²SCAN puts the solute on the observed side of the core, as its size alone would, and in GaN it picks the dislocation that gathers more Al, but not the one that gathers more Mg. Binding energies in other hosts, and the charge levels, are unchecked. In 15 repeats, a cell with 1.8 times the atoms changed r²SCAN's binding by 0.025 eV (3%) on average, and by up to 0.08 eV (20%) for a charged dopant in GaAs. In 5, a longer line changed it by 0.016 eV (1%) on average. In 29 random cases, two searches from different seeds, one twice as wide and neither with exchanges of atoms, gave main values within 0.05 eV in 25. For a vacancy and an interstitial in SiC they differed by 0.6 and 0.7 eV (19 and 66%). In 6 cases the energy at some charge differed by over 0.1 eV, so the other charges and the levels are less sure. On 67 bindings in 14 semiconductors, r²SCAN in VASP differed by 0.024 eV (2%) on average, and at most by 0.18 eV (43%), for Cu in InP. That leaves out five in which VASP ended in another spin state, and those in which it gave no value. In 58 tests of r²SCAN, PBEsol and RPBE on small cells, these settings gave forces within 0.5% of those at 600 eV with the default cores.", "charge": {"at_the_core": -1, "in_the_perfect_crystal": 0}, "binding_energy_eV": {"r²SCAN": 6.83, "HSE06": 6.69, "dielectric-dependent r²SCAN hybrid": 6.96}, "agreement": "All find attraction. They span 0.27 eV, or 4% of their mean size.", "by_charge": {"+1": {"r²SCAN at the core": "leaves holes in a band", "r²SCAN in the perfect crystal": "7 C at 1.80–2.21 Å, 1.0 μB, and metastable, as freeing carriers to a band gains 0.15 eV"}, "0": {"r²SCAN at the core": "7 C at 1.92–2.36 Å, 0.0 μB", "r²SCAN in the perfect crystal": "7 C at 1.80–2.19 Å, 0.0 μB", "binding_eV": {"r²SCAN": 6.71, "HSE06": 6.68}}, "−1": {"r²SCAN at the core": "7 C at 1.93–2.33 Å, 1.0 μB", "r²SCAN in the perfect crystal": "4 C at 1.85 Å, 1.0 μB", "binding_eV": {"r²SCAN": 8.36, "HSE06": 8.25}}, "−2": {"r²SCAN at the core": "8 C at 1.92–2.32 Å, 0.0 μB", "r²SCAN in the perfect crystal": "4 C at 1.85 Å, 2.0 μB, and metastable, as freeing carriers to a band gains 0.53 eV"}}, "charge_levels": {"about": "Transitions between the charges that count, in eV above the perfect crystal's valence edge, so with no shallow, hydrogen-like ones. HSE06 has only the charges that r²SCAN makes stable, or nearly so, in or near its gap, at the core or in the crystal. The core's are given only within the window in which the clean core stays neutral, as judged by the clean array's bands and by opening a bond to trap two carriers. Here it's narrowed by a deeper trap, which separate runs found by relaxing a guest's charged form without the guest.", "r²SCAN": {"crystal's_gap": 4.38, "in_the_perfect_crystal": {"0/−1": 3.73}, "window": [0.06, 3.38], "at_the_core": {"0/−1": 2.07, "−1/−2": 3.16}, "binding_eV_with_the_Fermi_level_at_the_window's_ends": [6.71, 8.23]}, "HSE06": {"crystal's_gap": 5.29, "in_the_perfect_crystal": {"0/−1": 4.2}, "window": [0.05, 4.2], "at_the_core": {"0/−1": 2.63, "−1/−2": 3.69}, "binding_eV_with_the_Fermi_level_at_the_window's_ends": [6.68, 8.76]}}, "by_place": {"about": "r²SCAN's binding at each unlike place that it relaxed, with the charge 0 there and in the perfect crystal.", "columns": ["x from the core's middle (Å)", "y", "the clean site's volume (% over the crystal's)", "nearest atoms", "binding (eV)"], "rows": [[-0.2, -1.7, 23.7, "7 C at 1.92–2.36 Å", 6.71], [-0.2, -1.8, 22.0, "7 C at 1.91–2.35 Å", 6.59], [-0.4, -1.0, 23.7, "5 C at 1.86–2.30 Å", 5.9], [1.0, -1.1, 16.9, "5 C at 1.89–2.36 Å", 5.22], [6.7, -5.3, -0.2, "7 C at 1.80–2.19 Å", 0.26, "between the dislocations"], [-1.0, 2.9, -11.4, "6 C at 1.78–2.11 Å", -0.23]]}, "structures_in_r²SCAN": {"about": "Of the main states. Atoms are given in Å from the guest, with z along the line, and at the core y normal to {111}. The crystal's nearest neighbours are 1.54 Å apart. A Löwdin charge depends on its basis, and suits only a comparison of the two places.", "clean_core": {"period_ang": 5.03, "in_5.03_ang_of_line": {"rings_of_3_4_5_or_7_atoms": {"5": 5, "7": 6}, "atoms_without_their_four_usual_neighbours": {}}, "shortest_and_longest_bonds_ang": {"C–C": [1.45, 1.84]}, "least_and_greatest_bond_angle_deg": [93, 139]}, "at_the_core": {"ang_from_the_core's_middle": 1.7, "side": "away from the extra half-plane (stretched)", "clean_site's_Voronoi_volume_percent_over_the_crystal's": 23.7, "clean_site's_neighbours": {"C": 4}, "electron's_potential_energy_at_the_clean_site_over_the_far_atoms'_eV": -0.64, "nearest_atoms": "7 C at 1.93–2.33 Å", "ang_off_its_site": 0.68, "host_atoms_that_moved_over_0.3_bonds": 0, "Lowdin_charge_e": 1.01, "moment_added_to_the_cell_muB": 1.0, "guest's_Hirshfeld_moment_muB": 0.11, "charge_correction_eV": 0.19, "atoms": ["Ti 0.00 0.00 0.00", "C -1.54 0.63 -0.97", "C -0.32 -1.82 0.64", "C 1.69 0.64 0.81", "C -0.70 0.01 -2.03", "C -1.24 0.52 1.71", "C 0.44 -2.18 -0.61", "C 2.28 0.01 -0.47", "C 1.65 0.61 -1.68", "C -0.41 -1.58 -1.93", "C 2.05 -1.61 -0.52"]}, "in_the_perfect_crystal": {"nearest_atoms": "7 C at 1.80–2.19 Å", "ang_off_its_site": 0.5, "host_atoms_that_moved_over_0.3_bonds": 0, "Lowdin_charge_e": 0.89, "moment_added_to_the_cell_muB": 0.0, "relaxation_volume_from_the_cell's_pressure_ang3": 11.4, "atoms": ["Ti 0.00 0.00 0.00", "C 1.17 -0.83 1.08", "C -1.52 -0.83 -0.48", "C 0.28 1.71 -0.48", "C 0.98 -0.69 -1.69", "C 0.28 -0.20 2.16", "C -2.02 -0.20 0.84", "C -0.49 1.97 0.84", "C 0.26 1.38 2.10", "C -1.22 -0.71 2.10", "C -1.96 1.38 0.83", "C 1.72 1.97 -0.42", "C 2.49 -0.18 0.90", "C -1.28 -2.28 -0.42", "C 1.00 -2.28 0.90", "C -2.02 -0.18 -1.71", "C -0.50 1.97 -1.71"]}}, "run_times": ["r²SCAN relaxation of the host alone in the dipole's cell, with a search for lower electronic states, in our DFT code (576 atoms): 324 s on 8 vCPUs (AMD EPYC).", "a search of a defect's sites and shapes, with the learned potential PET-MAD, 2 runs (576 atoms): 318 to 797 s each on 16 vCPUs (AMD EPYC, Intel Xeon).", "r²SCAN relaxation of the defect in the dipole's cell, with a search for lower electronic states, in our DFT code, 12 runs (576 atoms): 19 to 30 s each on one H100.", "relaxations with a learned potential, and not DFT, 10 runs (576 atoms): 6 to 36 s each on one shared H100.", "r²SCAN relaxation of the host after the guest has left, in the dipole's cell, with a search for lower electronic states, in our DFT code, 4 runs (576 atoms): 14 to 16 s each on one H100.", "HSE06 single point of the defect in the dipole's cell, with a search for lower electronic states, in our DFT code, 3 runs (576 atoms): 26 to 27 s each on one H100.", "HSE06 single point of the host alone in the dipole's cell, with a search for lower electronic states, in our DFT code (576 atoms): 25 s on one H200.", "r²SCAN relaxation of carriers that the clean core traps, in the dipole's cell, with a search for lower electronic states, in our DFT code, 2 runs (576 atoms): 323 to 1,879 s each on 8 vCPUs (AMD EPYC).", "dielectric-dependent r²SCAN hybrid single point of the defect in the dipole's cell, with a search for lower electronic states, in our DFT code (576 atoms): 32 s on one H100.", "dielectric-dependent r²SCAN hybrid single point of the host alone in the dipole's cell, with a search for lower electronic states, in our DFT code (576 atoms): 32 s on one H200.", "r²SCAN relaxation of the host alone in the perfect supercell, with a search for lower electronic states, in our DFT code (576 atoms): 261 s on 8 vCPUs (AMD EPYC).", "r²SCAN relaxation of the defect in the perfect supercell, with a search for lower electronic states, in our DFT code, 7 runs (576 atoms): 18 to 31 s each on one H100.", "HSE06 single point of the defect in the perfect supercell, with a search for lower electronic states, in our DFT code, 4 runs (576 atoms): 24 to 104 s each on one H100.", "HSE06 single point of the host alone in the perfect supercell, with a search for lower electronic states, in our DFT code (576 atoms): 25 s on one H200.", "dielectric-dependent r²SCAN hybrid single point of the defect in the perfect supercell, with a search for lower electronic states, in our DFT code (576 atoms): 31 s on one H100.", "dielectric-dependent r²SCAN hybrid single point of the host alone in the perfect supercell, with a search for lower electronic states, in our DFT code (576 atoms): 42 s on one H200."]}